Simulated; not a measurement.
{"title": "Y in place of In, by its depth in InN(0001)-2×2 with In adatoms", "sort": "surface segregation", "process": "epitaxy on InN from the vapour, or its doping, pretreatment or contamination", "equation": "Y (deep) + In (shallow) → Y (shallow) + In (deep)", "surface": "InN(0001)-2×2 with In adatoms: the face that ends in In, with one adatom over a second-layer atom (the T4 site) and one rest atom in each 2×2 unit. It is clean.", "series": [{"series": "surface segregation, as the dopant changes (its sublattice: cation sites; crystal: InN; face: (0001)-2×2 with metal adatoms; cover: none)", "what_changes": "the dopant", "here": "Y"}, {"series": "surface segregation, as the crystal changes (dopant: Y; its sublattice: cation sites; face: (0001)-2×2 with metal adatoms; cover: none)", "what_changes": "the crystal", "here": "InN"}, {"series": "surface segregation, as the face changes (dopant: Y; its sublattice: cation sites; crystal: InN; cover: none)", "what_changes": "the face", "here": "(0001)-2×2 with metal adatoms"}], "method": {"slab": "The slab has 10 atomic layers, and was built at the bulk's r²SCAN+rVV10 lattice constants. Its lowest two layers are held, as is the underside's ending of H on three dangling bonds in four and BF₃ on the fourth. The top's reconstruction and cover were chosen, and weren't tested against others. The dopant was relaxed from the lattice's sites. No other form, such as an interstitial, was searched for. For this record DFT relaxed all but the 45 held atoms of the slab's 144 (In₆₂YB₃N₆₀H₉F₉), in a periodic cell of 12.25 by 12.25 Å at 120° (1.30 nm²) that is 30 Å high.", "dft": "Plane-wave PAW DFT in our DFT code, with a cutoff of 570 eV (around which the plane waves fade out), a 2×2 mesh of k-points shifted from Γ by 0.5 and 0.5 of a step, Gaussian smearing of 0.02 eV and a dipole correction. Structures were converged on r²SCAN+rVV10's own forces, to 0.03 eV/Å unless a doubt says otherwise, by our optimiser, in which a learned potential only chooses the next point. Each energy is then a single point with a search for lower electronic states, magnetic ones included. The values in HSE06-D3(BJ), rev-vdW-DF2 and RPBE are such single points on r²SCAN+rVV10's structures, and not those methods' own minima or saddles. RPBE has no dispersion term, so can put a state that dispersion binds, as it does a large adsorbed molecule, far too high.", "search": "Each slab was relaxed by DFT from the built lattice, with no search for rebuilt forms, so a lower form may exist."}, "known_errors": ["This sort of step missed our check against measurements. Against 6 measured segregation enthalpies on Si(001) and Ge(001), r²SCAN+rVV10 was off by 0.29 eV on average (53% of their mean size), and too low in 4. On the same structures the error was 0.30 eV (53%) in HSE06-D3(BJ), 0.26 eV (47%) in rev-vdW-DF2, 0.28 eV (51%) in RPBE. Of 9 differences over 0.3 eV between those cases, r²SCAN+rVV10 had the right sign in 8, and was off by 0.39 eV (72%) on average. The references are all one laboratory's, from growth that may not have reached equilibrium, and no compound was checked.", "On our structures, mostly of non-metals, VASP's single points repeated 133 of r²SCAN+rVV10's barriers to 0.008 eV on average (1% of their mean size), and 159 reaction energies to 0.012 eV (1%). A finer k-mesh moved such values by under 0.01 eV on average (under 1%), and by 0.17 eV at most.", "Segregation energies can depend more on the k-mesh than that average, where the dopant gives a carrier. A dopant can also give its carrier to the surface's own states, and its energy then needn't have levelled off by the deep reference's layer.", "Energies are electronic ones, extrapolated to no smearing, with no zero-point, thermal or entropy terms and no spin–orbit coupling. They hold for this slab and coverage, and the slab's size wasn't varied for this case."], "doubts": ["Some of these results are doubtful; see the notes after them."], "values": [{"quantity": "segregation energy to an adatom's place", "definition": "The neutral slab's energy with the Y atom there, less that with it in the fifth atomic layer, so it's negative where the shallower site is favoured. There is one Y atom to 130 Å² of the face, so neither state is the dilute bulk's. Where a layer has several such sites, the lowest counts.", "eV": {"r²SCAN+rVV10": 3.2, "HSE06-D3(BJ)": 3.34, "rev-vdW-DF2": 3.26, "RPBE": 3.37}, "agreement": "The slab's 3 methods with dispersion agree on the sign, and span 0.14 eV, or 4% of r²SCAN+rVV10's value. RPBE, without dispersion, has the same sign as r²SCAN+rVV10."}, {"quantity": "segregation energy to the top atomic layer (a site that bears an adatom)", "definition": "As for the value before, at this site.", "eV": {"r²SCAN+rVV10": 0.08, "HSE06-D3(BJ)": 0.14, "rev-vdW-DF2": 0.17, "RPBE": 0.15}, "agreement": "The slab's 3 methods with dispersion agree on the sign, and span 0.09 eV. RPBE, without dispersion, has the same sign as r²SCAN+rVV10."}, {"quantity": "segregation energy to the top atomic layer (a threefold site)", "definition": "As for the value before, at this site.", "eV": {"r²SCAN+rVV10": -0.24, "HSE06-D3(BJ)": -0.17, "rev-vdW-DF2": -0.11, "RPBE": -0.12}, "agreement": "The slab's 3 methods with dispersion agree on the sign, and span 0.13 eV, or 54% of r²SCAN+rVV10's value. RPBE, without dispersion, has the same sign as r²SCAN+rVV10."}, {"quantity": "segregation energy to the third atomic layer", "definition": "As for the value before, at this site.", "eV": {"r²SCAN+rVV10": -0.08, "HSE06-D3(BJ)": -0.06, "rev-vdW-DF2": -0.15, "RPBE": -0.12}, "agreement": "The slab's 3 methods with dispersion agree on the sign, and span 0.09 eV. RPBE, without dispersion, has the same sign as r²SCAN+rVV10."}], "notes": ["In HSE06-D3(BJ) the total moment of 3 of the states doesn't fit the number of electrons, since levels are partly filled over the k-points. A state with a gap may lie lower in that method."], "states": {"about": "All of these are r²SCAN+rVV10's, unless a key names another method. An atom's number is its place in the cell, and a bonded neighbour is any atom within about 1.3 times the sum of the covalent radii, which at a saddle can be a mere contact. Atoms' moments are Hirshfeld's. A slab's gap and edges are those of the whole thin slab at its k-points, surface states and underside included, so they aren't the material's own. Those points omit Γ, so they can overstate even the slab's gap, and serve only to compare states. The dipole is the whole cell's, and is positive where its positive end is on top.", "each": [{"state": "Y in an adatom's place", "formula": "In₆₂YB₃N₆₀H₉F₉", "forms_relaxed_by_dft": 1, "bonded_neighbours_Å": {"Y143": "N16 2.10, In1 2.86, In4 2.86, In6 2.91"}, "bader_charges_e": {"Y143": 1.46}, "moments_muB": {"cell": 1.0, "In6": 0.29, "Y143": 0.25}, "gap_eV": {"r²SCAN+rVV10": 0.0, "HSE06-D3(BJ)": 0.0}, "dipole_e_Å": 2.13, "positions_Å": "In1 3.89 -0.34 20.48; In4 7.53 1.76 20.47; In6 3.92 3.82 20.12; N16 5.05 1.87 19.81; Y143 5.06 1.83 21.91"}, {"state": "Y in the top atomic layer (a site that bears an adatom)", "formula": "In₆₂YB₃N₆₀H₉F₉", "forms_relaxed_by_dft": 1, "bonded_neighbours_Å": {"Y6": "N16 2.20, N20 2.21, N17 2.21, In143 3.28"}, "bader_charges_e": {"Y6": 1.93}, "moments_muB": {"cell": 1.0, "In143": 0.42, "Y6": 0.18}, "gap_eV": {"r²SCAN+rVV10": 0.0, "HSE06-D3(BJ)": 0.0}, "dipole_e_Å": 1.75, "positions_Å": "Y6 4.07 3.56 20.29; N16 5.09 1.80 19.43; N17 2.03 3.55 19.45; N20 5.10 5.32 19.45; In143 5.34 1.36 22.37"}, {"state": "Y in the top atomic layer (a threefold site)", "formula": "In₆₂YB₃N₆₀H₉F₉", "forms_relaxed_by_dft": 1, "bonded_neighbours_Å": {"Y3": "N13 2.22, N15 2.22, N17 2.22"}, "bader_charges_e": {"Y3": 1.98}, "gap_eV": {"r²SCAN+rVV10": 0.09, "HSE06-D3(BJ)": 0.28}, "band_edges_from_the_vacuum_eV": {"HSE06-D3(BJ)": {"highest_filled": -4.44, "lowest_empty": -4.16}}, "dipole_e_Å": 1.62, "positions_Å": "Y3 1.02 1.77 20.37; N13 2.03 0.02 19.45; N15 -1.00 1.77 19.44; N17 2.03 3.52 19.45"}, {"state": "Y in the third atomic layer", "formula": "In₆₂YB₃N₆₀H₉F₉", "forms_relaxed_by_dft": 2, "bonded_neighbours_Å": {"Y28": "N16 2.16, N42 2.24, N40 2.24, N37 2.25"}, "bader_charges_e": {"Y28": 2.0}, "gap_eV": {"r²SCAN+rVV10": 0.1, "HSE06-D3(BJ)": 0.25}, "band_edges_from_the_vacuum_eV": {"r²SCAN+rVV10": {"highest_filled": -4.5, "lowest_empty": -4.4}, "HSE06-D3(BJ)": {"highest_filled": -4.52, "lowest_empty": -4.27}}, "dipole_e_Å": 1.56, "positions_Å": "N16 5.11 1.77 19.42; Y28 5.11 1.77 17.26; N37 4.04 -0.07 16.53; N40 7.23 1.77 16.53; N42 4.04 3.61 16.54"}, {"state": "Y in the fifth atomic layer", "formula": "In₆₂YB₃N₆₀H₉F₉", "forms_relaxed_by_dft": 2, "bonded_neighbours_Å": {"Y51": "N63 2.23, N65 2.23, N61 2.23, N39 2.29"}, "bader_charges_e": {"Y51": 2.01}, "moments_muB": {"cell": 1.0, "In143": 0.31, "In4": 0.25}, "gap_eV": {"r²SCAN+rVV10": 0.0, "HSE06-D3(BJ)": 0.0}, "dipole_e_Å": 1.69, "positions_Å": "N39 1.02 1.77 16.77; Y51 1.02 1.77 14.48; N61 2.07 -0.04 13.68; N63 -1.07 1.77 13.70; N65 2.07 3.58 13.70"}]}, "notes_on_the_results": {"doubts": ["The program warned of the electronic state or energy of the state “Y in the fifth atomic layer” (uncompensated moments)."]}, "run_times": ["r²SCAN+rVV10 relaxation in our DFT code, with the learned potential PET-MAD choosing the steps, 7 runs (144 atoms): 151 to 383 s each on 16 vCPUs (AMD EPYC, Intel Xeon).", "r²SCAN+rVV10 single point in our DFT code, with a search for lower electronic states, 7 runs (144 atoms): 624 to 2,587 s each on 16 vCPUs (AMD EPYC, Intel Xeon).", "r²SCAN+rVV10 relaxation in our DFT code, with the learned potential PET-MAD choosing the steps, 5 runs (144 atoms): 571 to 1,076 s each on 32 vCPUs (AMD EPYC, Intel Xeon).", "r²SCAN+rVV10 single point in our DFT code, with a search for lower electronic states, 5 runs (144 atoms): 288 to 1,756 s each on 32 vCPUs (AMD EPYC, Intel Xeon).", "rev-vdW-DF2 single point in our DFT code, with a search for lower electronic states, 3 runs (144 atoms): 330 to 504 s each on 32 vCPUs (AMD EPYC, Intel Xeon).", "RPBE single point in our DFT code, with a search for lower electronic states, 3 runs (144 atoms): 428 to 808 s each on 32 vCPUs (Intel Xeon).", "HSE06-D3(BJ) single point in our DFT code, with a search for lower electronic states, 5 runs (144 atoms): 40 to 48 s each on one H100.", "rev-vdW-DF2 single point in our DFT code, with a search for lower electronic states, 2 runs (144 atoms): 892 to 1,553 s each on 16 vCPUs (Intel Xeon).", "RPBE single point in our DFT code, with a search for lower electronic states, 2 runs (144 atoms): 548 to 1,427 s each on 16 vCPUs (AMD EPYC, Intel Xeon)."]}